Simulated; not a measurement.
{"series": "Core levels after adsorption of OHx on bare monoclinic ZrO₂(-111)", "what_changes": "the number of H", "about": "These values are gathered from the members' own records, and the series may have further members that aren't given here. A pair of members is compared in the methods that have both. The methods disagree on it if two put it in opposite orders, each by more than any stated margin, and it's otherwise too close to tell if one is within that margin. Signs are counted likewise. A percentage is null where the mean size is within the margin. Agreement between methods doesn't show that they're right.", "quantities": [{"quantity": "O 1s binding energy from the clean face's vacuum level, in eV", "methods_and_checks": ["Plane-wave PAW DFT in VASP 6.6.1, as the difference of total energies with and without a core hole, corrected on a surface for the hole's periodic images. Each functional takes the same structure, which r²SCAN+rVV10 in our DFT code relaxed, mostly from a learned potential's proposal. Each element's binding energies are tied to one measured line, so the functionals' agreement on their size shows little, and it's their changes between members that test them. The runs have a frozen core, and on our test molecules r²SCAN's 2p shifts of Al, Si, P and S were on average 6 to 7% larger than all-electron PySCF's, by up to 0.6 eV, and some metals' were off by as large a share or more. A small shift whose initial- and final-state parts nearly cancel can be off by a larger one. A member with unlike atoms of an element gives the sort that its note names. Unless the quantity names an element, that atom can be of another element from one member to the next, as the one that binds comes first. Outside metals each face has its own zero, its vacuum level, so a change of binding energy between faces includes that of their potentials, and spectra wouldn't show it as it stands. Members can differ in their site and coverage, and their own records have the known errors."], "members": [{"member": "O", "note": "1s of O, bonded to O and 2 Zr of the surface; its own record has a doubt; its sort is unchecked against measurements. Its energy was slow to settle, probably as electrons drifted into a level that the hole pulls down, so every functional's value may include some or all of that transfer.", "r²SCAN": 537.5, "HSE06": 537.7, "PBEsol": 537.59}, {"member": "H2O", "note": "1s of O in H2O, bonded to 2 H, and to Zr of the surface; its sort is unchecked against measurements", "r²SCAN": 538.2, "HSE06": 538.21, "PBEsol": 538.16}], "agreement": {"margin": 0.1, "all methods": {"on_each_member's_sign": {"agree": 2, "disagree": 0}, "on_each_pair's_order": {"agree": 1, "disagree": 0}}, "HSE06 against r²SCAN": {"on_each_member's_sign": {"agree": 2, "disagree": 0}, "on_each_pair's_order": {"agree": 1, "disagree": 0}, "mean_difference": 0.105, "mean_absolute_difference_as_percent_of_the_mean_size": 0.0, "mean_absolute_difference_in_changes_between_members_as_percent_of_their_mean_size": 27.1}, "PBEsol against r²SCAN": {"on_each_member's_sign": {"agree": 2, "disagree": 0}, "on_each_pair's_order": {"agree": 1, "disagree": 0}, "mean_difference": 0.025, "mean_absolute_difference_as_percent_of_the_mean_size": 0.0, "mean_absolute_difference_in_changes_between_members_as_percent_of_their_mean_size": 18.6}}}, {"quantity": "shift from the substrate's own line, of a surface atom that the species has changed, in eV", "methods_and_checks": ["Plane-wave PAW DFT in VASP 6.6.1, as the difference of total energies with and without a core hole, corrected on a surface for the hole's periodic images. Each functional takes the same structure, which r²SCAN+rVV10 in our DFT code relaxed, mostly from a learned potential's proposal. Each element's binding energies are tied to one measured line, so the functionals' agreement on their size shows little, and it's their changes between members that test them. The runs have a frozen core, and on our test molecules r²SCAN's 2p shifts of Al, Si, P and S were on average 6 to 7% larger than all-electron PySCF's, by up to 0.6 eV, and some metals' were off by as large a share or more. A small shift whose initial- and final-state parts nearly cancel can be off by a larger one. A member with unlike atoms of an element gives the sort that its note names. Unless the quantity names an element, that atom can be of another element from one member to the next, as the one that binds comes first. Outside metals each face has its own zero, its vacuum level, so a change of binding energy between faces includes that of their potentials, and spectra wouldn't show it as it stands. Members can differ in their site and coverage, and their own records have the known errors."], "members": [{"member": "O", "note": "3d5/2 of surface Zr bonded to 6 O, and to O of the species; the mean of 1 at -0.11 and 1 at 0.23 in r²SCAN; its sort is unchecked against measurements", "r²SCAN": 0.06, "HSE06": 0.08, "PBEsol": 0.05}, {"member": "H2O", "note": "3d5/2 of surface Zr bonded to 6 O, and to O of the species; its sort is unchecked against measurements", "r²SCAN": 0.08, "HSE06": 0.09, "PBEsol": 0.07}], "agreement": {"margin": 0.1, "all methods": {"on_each_member's_sign": {"agree": 0, "disagree": 0, "too_close_to_tell": 2}, "on_each_pair's_order": {"agree": 0, "disagree": 0, "too_close_to_tell": 1}}, "HSE06 against r²SCAN": {"on_each_member's_sign": {"agree": 0, "disagree": 0, "too_close_to_tell": 2}, "on_each_pair's_order": {"agree": 0, "disagree": 0, "too_close_to_tell": 1}, "mean_difference": 0.015, "mean_absolute_difference_as_percent_of_the_mean_size": null, "mean_absolute_difference_in_changes_between_members_as_percent_of_their_mean_size": null}, "PBEsol against r²SCAN": {"on_each_member's_sign": {"agree": 0, "disagree": 0, "too_close_to_tell": 2}, "on_each_pair's_order": {"agree": 0, "disagree": 0, "too_close_to_tell": 1}, "mean_difference": -0.01, "mean_absolute_difference_as_percent_of_the_mean_size": null, "mean_absolute_difference_in_changes_between_members_as_percent_of_their_mean_size": null}}}]}